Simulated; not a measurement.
{"series": "Loss of I from TaI3Z (Z doubly bound) as a radical, in the gas", "what_changes": "the ligand Z, which stays", "about": "These values are gathered from the members' own records, and the series may have further members that aren't given here. A pair of members is compared in the methods that have both. The methods disagree on it if two put it in opposite orders, each by more than any stated margin, and it's otherwise too close to tell if one is within that margin. Signs are counted likewise. A percentage is null where the mean size is within the margin. Agreement between methods doesn't show that they're right.", "quantities": [{"quantity": "the reaction's enthalpy at 298 K, in kJ/mol", "methods_and_checks": ["Single points, in Gaussian bases, on PBE0-D3(BJ) structures, with shared vibrational and spin–orbit terms. CCSD(T) is in a triple-zeta basis, with MP2's correction to quadruple zeta. A member may never have been made. The check that follows covers only the members that are marked as within it. On 30 measured transition metals' bond enthalpies (nearly all to F, Cl or methyl, and none of them to Zr or Hf), ωB97M-V is off by a mean of 18 kJ/mol (4.8%), and passes the marks that were set beforehand."], "members": [{"member": "Ta(NEt)I3 (Z = NEt, ethylimido)", "note": "It's within the check.", "ωB97M-V": 313.0, "PBE0-D3(BJ)": 332.4, "r²SCAN-D4": 330.4, "ωB97M(2)": 341.2, "CCSD(T)": 335.3}, {"member": "Ta(NtBu)I3 (Z = NtBu, tert-butylimido)", "note": "It's within the check.", "ωB97M-V": 314.9, "PBE0-D3(BJ)": 334.2, "r²SCAN-D4": 331.5, "ωB97M(2)": 343.2, "CCSD(T)": 337.4}], "agreement": {"margin": 4.0, "all methods": {"on_each_member's_sign": {"agree": 2, "disagree": 0}, "on_each_pair's_order": {"agree": 0, "disagree": 0, "too_close_to_tell": 1}}, "PBE0-D3(BJ) against ωB97M-V": {"on_each_member's_sign": {"agree": 2, "disagree": 0}, "on_each_pair's_order": {"agree": 0, "disagree": 0, "too_close_to_tell": 1}, "mean_difference": 19.3, "mean_absolute_difference_as_percent_of_the_mean_size": 6.2, "mean_absolute_difference_in_changes_between_members_as_percent_of_their_mean_size": null}, "r²SCAN-D4 against ωB97M-V": {"on_each_member's_sign": {"agree": 2, "disagree": 0}, "on_each_pair's_order": {"agree": 0, "disagree": 0, "too_close_to_tell": 1}, "mean_difference": 17.0, "mean_absolute_difference_as_percent_of_the_mean_size": 5.4, "mean_absolute_difference_in_changes_between_members_as_percent_of_their_mean_size": null}, "ωB97M(2) against ωB97M-V": {"on_each_member's_sign": {"agree": 2, "disagree": 0}, "on_each_pair's_order": {"agree": 0, "disagree": 0, "too_close_to_tell": 1}, "mean_difference": 28.2, "mean_absolute_difference_as_percent_of_the_mean_size": 9.0, "mean_absolute_difference_in_changes_between_members_as_percent_of_their_mean_size": null}, "CCSD(T) against ωB97M-V": {"on_each_member's_sign": {"agree": 2, "disagree": 0}, "on_each_pair's_order": {"agree": 0, "disagree": 0, "too_close_to_tell": 1}, "mean_difference": 22.4, "mean_absolute_difference_as_percent_of_the_mean_size": 7.1, "mean_absolute_difference_in_changes_between_members_as_percent_of_their_mean_size": null}}}, {"quantity": "the length of the bond that breaks, in Å", "methods_and_checks": ["Relaxed in PBE0-D3(BJ), in the DFT code. On 33 measured gas-phase bond lengths, PBE0-D3(BJ) is off by a mean of 0.009 Å (0.5%), and passes the marks that were set beforehand."], "members": [{"member": "Ta(NEt)I3 (Z = NEt, ethylimido)", "PBE0-D3(BJ)": 2.642}, {"member": "Ta(NtBu)I3 (Z = NtBu, tert-butylimido)", "PBE0-D3(BJ)": 2.642}]}]}